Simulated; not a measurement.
{"formula": "Ca2FeRhO6", "space_group": "P-1", "property": "orbital make-up of the electronic states", "method": {"name": "r²SCAN+U (U = 2.5 eV on Fe), with Löwdin's projections of the states", "program": "our DFT code", "known_error": "In our tests on eleven compounds of Cr to Ni, VASP's U, which acts on other orbitals than our DFT code's, gave the d states 1 to 9 points more of the valence edge, in one made the lowest empty state another band's, and moved the d states' centre up by up to 0.4 eV and the anion's p down by up to 0.6 in the five where those were compared, while another choice of orbitals often changes a share by 10 to 60% of itself."}, "notes": ["Our DFT code projects the states on free atoms' orbitals, made orthogonal by Löwdin's method, and our own script averages over energy, so counts and shares are approximate.", "A shell's centre is the mean energy of the middle 80% of its filled states, over all its element's atoms, and its marks are the means around their 10% and 90% points. Its count includes its share of the bonds, so a formally empty shell has one too.", "What a shell has below the lowest energy that is counted, as in the 2s bands of N, O and F, is left out, so its count can be short.", "Energies are from the Fermi level, and states are counted down to −12 eV. A shell may have gaps between its marks, so its centre is a mean and needn't be a level. Weight in a distant band can pull a mark far out, and the centre too.", "The U lowers the filled states of the shell that it acts on and raises the empty ones, so these figures depend on its size.", "Densities of states are of both spins, and are converged to about 5%, except beside narrow peaks and in dips. Those at the Fermi level are averaged over about 0.1 eV, so beside a steep edge they take in its tail.", "The rest of the states lies in shells that aren't named, such as most elements' outer s, or in no orbital, as between the atoms. Most metals' empty p shells aren't projected on, so their neighbours' counts and shares take in part of that weight.", "The empty d shell of Ca is projected on for the shares, and not for the counts.", "The d shell of Ca is wide enough to take in part of the neighbours' states, so its weight at the Fermi level can be too high.", "The remaining notes are on the crystal's structure and ground state.", "The crystal's structure is within 0.1 Å of space group C2/m.", "r²SCAN+U can choose the wrong magnetic order, or give one to a crystal that really has none."], "caution": "The crystal's structure or ground state is in some doubt; see the notes after the results.", "values": {"filled_shells": {"Fe 3d": {"electrons_per_atom": 5.7, "centre_eV": -6.05, "lower_mark_eV": -7.6, "upper_mark_eV": -2.1}, "Rh 4d": {"electrons_per_atom": 6.7, "centre_eV": -4.29, "lower_mark_eV": -6.7, "upper_mark_eV": -0.5}, "O 2p": {"electrons_per_atom": 5.1, "centre_eV": -3.12, "lower_mark_eV": -6.1, "upper_mark_eV": -1.1}}, "states_at_the_fermi_level_per_eV_per_atom": 0.32, "mean_states_per_eV_per_atom_in_ranges_from_the_fermi_level": {"−1.5 to 0 eV": 0.51, "−0.3 to 0 eV": 0.28, "0 to 0.3 eV": 0.38, "0 to 1.5 eV": 0.13}, "shares_at_the_fermi_level_percent": {"Rh 4d": 48, "O 2p": 44, "Fe 3d": 2, "Ca 3d": 2, "the rest": 3}, "states_at_the_fermi_level_per_eV_per_atom_of_its_element": {"Ca 3d": 0.038, "Fe 3d": 0.077, "Rh 4d": 1.52, "O 2p": 0.23}}, "structure": {"cell": {"a": 5.399, "b": 5.42, "c": 9.364, "alpha": 73.5, "beta": 73.66, "gamma": 60.81}, "sites": [["Ca", "2i", 0.1367, 0.1129, 0.6223], ["Ca", "2i", 0.3582, 0.3921, 0.8727], ["Fe", "1a", 0, 0, 0], ["Fe", "1h", 0.5, 0.5, 0.5], ["Rh", "2i", 0.2526, 0.2489, 0.2485], ["O", "2i", 0.1076, 0.5921, 0.0958], ["O", "2i", 0.143, 0.6511, 0.6496], ["O", "2i", 0.2262, 0.0293, 0.1249], ["O", "2i", 0.2864, 0.4618, 0.3723], ["O", "2i", 0.3431, 0.8536, 0.8446], ["O", "2i", 0.3968, 0.9018, 0.3992]], "relaxed_in": "r²SCAN+U (U = 2.5 eV on Fe)", "starting_structure": "a calculated one from the Alexandria database"}, "ground_state": {"method": "r²SCAN+U", "program": "our DFT code", "energy_above_hull_meV_per_atom": 26, "magnetic_order": "ferrimagnetic"}, "notes_on_the_results": {"notes": ["Within 1.5 eV of the Fermi level the density of states, per eV and atom and averaged over about 0.1 eV, is highest (0.81) at the lower end of that range. Unaveraged, it is under 0.002, as in a gap or a very light band, from about +0.78 to +1.53 eV.", "The remaining notes are on the crystal's structure and ground state.", "The crystal's relaxation began in space group R-3 with 10 atoms in the primitive cell, and didn't keep that symmetry.", "Another structure of this formula, one from Alexandria in space group P2_1/c, lies 19 meV per atom below the crystal.", "The electrons with a U may settle in several states, and this is the lowest that a search found in this cell.", "The crystal comes out as a metal with its U, which suits insulators: a U favours moments, and an order of charges or orbitals that would open a gap can be missed.", "The ground state leaves out spin–orbit coupling, which is strong on Rh, and can change or remove the moments, and with them the order and any gap."]}, "run_times": {"this_property": ["Our DFT code, r²SCAN+U single point with density of states, 2 runs (40 atoms, 112 k-points, 768-point k-mesh for the density of states, spin-polarised): 12 min each on 16 vCPUs (AMD EPYC).", "Of these, the runs added for the analysis of the shells (methods run: r²SCAN+U) used 3.1 vCPU-hours.", "Of these, the runs added for the analysis of the Fermi level (methods run: r²SCAN+U) used 3.3 vCPU-hours.", "A calculation may also rest on runs that weren't added for it."]}}